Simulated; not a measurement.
{"formula": "FeC6O3SCl2", "space_group": "P-1", "property": "relaxed structure and formation energy", "method": {"name": "r²SCAN+rVV10", "program": "dft", "known_error": "On crystals of molecules or chains in our tests, it missed measured formation enthalpies by 0.07 eV per atom and volumes by 3% on average. Its competing phases and elements may have used any of our builds. Put on one zero, their energies agreed within 0.13 meV per atom in nine of ten, but about one magnetic run in fifty ended in another state."}, "notes": ["The hull is built from a list of measured and predicted phases of these elements, in the same method. Most of those were relaxed by a learned potential and then loosely by DFT, which in a few left the potential's cell as it was.", "In our tests the cohesive energies of 22 transition metals missed by 0.4 eV per atom on average, and a compound carries its elements' errors in proportion.", "The cohesive energy is relative to free atoms, and not to free molecules.", "A label such as Fe1 counts that element's sites, in the structure's order.", "Our list of phases has no other structure of this formula, so none was compared.", "In a crystal of molecules, the gap in r²SCAN+rVV10 was typically 35 to 45% narrower than by G₀W₀ in our tests."], "values": {"formation_energy_eV_per_atom": -0.417, "energy_above_hull_meV_per_atom": 342, "cohesive_energy_eV_per_atom": 5.45, "band_gap_eV": 2.57, "gap_is_direct": true, "least_direct_gap_eV": 2.57, "density_g_per_cm3": 2.15, "volume_Å3_per_atom": 16.57, "magnetic_order": "none", "dimensions_of_bonding": 0, "is_polar": false, "nearest_neighbours_Å": {"C–O": 1.14, "C–C": 1.38, "C–Cl": 1.71, "Fe–C": 1.76, "C–S": 1.77}, "neighbours": {"Fe1 and Fe2": "3 C at 1.76 to 1.77 Å, 2 S at 2.27 to 2.28 Å and 1 Fe at 2.47 Å", "C1 and C2": "2 C at 1.38 to 1.39 Å (121° apart) and 1 S at 1.77 to 1.78 Å", "C3, C5, C8, C10, C11 and C12": "1 O at 1.14 to 1.15 Å and 1 Fe at 1.76 to 1.77 Å (O–C–Fe 177 to 179°)", "C4, C6, C7 and C9": "2 C at 1.38 to 1.41 Å (119 to 120° apart) and 1 Cl at 1.71 Å", "O1, O2, O3, O4, O5 and O6": "1 C at 1.14 to 1.15 Å", "S1 and S2": "1 C at 1.77 to 1.78 Å and 2 Fe at 2.27 to 2.28 Å", "Cl1, Cl2, Cl3 and Cl4": "1 C at 1.71 Å"}, "lowest_mixture_of_other_formulas": [{"formula": "CO2", "space_group": "Pa-3", "share_of_atoms": 0.346, "formation_energy_eV_per_atom": -1.384, "structure_is_from": "the Materials Project"}, {"formula": "C", "share_of_atoms": 0.346}, {"formula": "FeCl3", "space_group": "R-3", "share_of_atoms": 0.205, "formation_energy_eV_per_atom": -1.153, "structure_is_from": "the Materials Project"}, {"formula": "FeS2", "space_group": "Pnnm", "share_of_atoms": 0.077, "formation_energy_eV_per_atom": -0.57, "structure_is_from": "the Materials Project"}, {"formula": "S", "share_of_atoms": 0.026}], "energy_above_that_mixture_meV_per_atom": 342}, "measured": ["Measured at 150 K: a = 7.608 Å, b = 8.805 Å, c = 14.917 Å, α = 82.81°, β = 80.37° and γ = 65.76° (Donovan et al., Organometallics, 2012; COD 4079684). The relaxed volume is 3.9% smaller. In the measured cell, the relaxed fractional coordinates put every atom within 0.14 Å of its measured place.", "Measured: volume 17.24 Å³/atom (150 K, diffraction)."], "structure": {"cell": {"a": 7.501, "b": 8.748, "c": 14.541, "alpha": 83.03, "beta": 81.09, "gamma": 66.32}, "sites": [["Fe", "2i", 0.167, 0.1271, 0.1883], ["Fe", "2i", 0.1743, 0.7522, 0.8494], ["C", "2i", 0.125, 0.6187, 0.6676], ["C", "2i", 0.1466, 0.767, 0.6349], ["C", "2i", 0.1429, 0.6538, 0.961], ["C", "2i", 0.1711, 0.4922, 0.6084], ["C", "2i", 0.1875, 0.9212, 0.8985], ["C", "2i", 0.2148, 0.7918, 0.5426], ["C", "2i", 0.2382, 0.5163, 0.514], ["C", "2i", 0.2456, 0.9241, 0.1493], ["C", "2i", 0.2595, 0.6655, 0.4812], ["C", "2i", 0.2911, 0.1899, 0.0871], ["C", "2i", 0.3451, 0.0907, 0.2639], ["C", "2i", 0.4279, 0.6373, 0.8187], ["O", "2i", 0.119, 0.5916, 0.033], ["O", "2i", 0.1939, 0.0336, 0.929], ["O", "2i", 0.2919, 0.7929, 0.1244], ["O", "2i", 0.3749, 0.2274, 0.0219], ["O", "2i", 0.4074, 0.4344, 0.2001], ["O", "2i", 0.4663, 0.0685, 0.3093], ["S", "2i", 0.0382, 0.6033, 0.7878], ["S", "2i", 0.0818, 0.9181, 0.7185], ["Cl", "2i", 0.1471, 0.3085, 0.6492], ["Cl", "2i", 0.247, 0.9729, 0.5044], ["Cl", "2i", 0.2982, 0.3607, 0.4399], ["Cl", "2i", 0.3409, 0.6951, 0.3666]], "relaxed_in": "r²SCAN+rVV10", "before_relaxation": {"source": "a measured one from the Crystallography Open Database", "space_group": "P-1", "cell": {"a": 7.608, "b": 8.805, "c": 14.917, "alpha": 82.81, "beta": 80.37, "gamma": 65.76}, "sites": [["Fe", "2i", 0.1659, 0.1226, 0.1889], ["Fe", "2i", 0.1738, 0.7537, 0.8467], ["C", "2i", 0.1232, 0.6212, 0.6711], ["C", "2i", 0.1452, 0.7683, 0.6384], ["C", "2i", 0.1474, 0.6533, 0.958], ["C", "2i", 0.1678, 0.4961, 0.6135], ["C", "2i", 0.188, 0.9237, 0.8954], ["C", "2i", 0.2122, 0.7917, 0.548], ["C", "2i", 0.2339, 0.5195, 0.521], ["C", "2i", 0.2518, 0.9149, 0.1514], ["C", "2i", 0.2555, 0.6666, 0.4884], ["C", "2i", 0.2931, 0.1837, 0.0881], ["C", "2i", 0.3424, 0.0875, 0.2657], ["C", "2i", 0.432, 0.635, 0.8131], ["O", "2i", 0.1285, 0.5917, 0.0283], ["O", "2i", 0.1948, 0.0337, 0.925], ["O", "2i", 0.3028, 0.7855, 0.1267], ["O", "2i", 0.3745, 0.2201, 0.0237], ["O", "2i", 0.4077, 0.4357, 0.208], ["O", "2i", 0.4545, 0.0677, 0.3121], ["S", "2i", 0.0371, 0.607, 0.7893], ["S", "2i", 0.0817, 0.9201, 0.7198], ["Cl", "2i", 0.1437, 0.3127, 0.6537], ["Cl", "2i", 0.2435, 0.9728, 0.5097], ["Cl", "2i", 0.2915, 0.3636, 0.4485], ["Cl", "2i", 0.3352, 0.6955, 0.3756]]}}, "notes_on_the_results": {"notes": ["DFT reaches this structure both by itself and after a learned potential has taken the relaxation's first steps. No distortion of lower symmetry was looked for, except any that an order of spins or orbitals brings, so the crystal may be unstable against one.", "The strongest bonds, judged by their lengths, form separate Fe₂C₁₂O₆S₂Cl₄ groups, and the shortest contact between those is O–O at 2.98 Å.", "The formation energy is relative to ferromagnetic bcc Fe, graphite, O₂ molecules, orthorhombic S₈ and Cl₂ molecules.", "The FeS₂ in the mixture lies 7 meV per atom below its usual form, which is in space group Pa-3 (COD 7700358).", "The relaxed crystal is itself among the listed phases, and the Materials Project or the COD lists a sample in its space group.", "No lower state came from starting with parallel or opposed spins.", "The band gap is direct, at the zone-boundary point k = (0, 0.5, 0). The conduction bands are as low at a point near k = (0.23, 0.41, 0.31), to within 0.01 eV. Here k is in the reciprocal axes of the conventional cell."]}, "run_times": {"relaxation_and_ground_state": ["The learned potential PET-OMat, first guess at the structure, which DFT may not use (52 atoms): 34 s on 4 vCPUs (AMD EPYC).", "r²SCAN+rVV10 single point, 9 runs: from 9 s (52 atoms, 12 k-points, light settings) to 80 s (52 atoms, 32 k-points, spin-polarised, light settings) on 16 vCPUs (Intel Xeon), summing to 7.5 min.", "r²SCAN+rVV10 relaxation, 4 runs (52 atoms): from 14 s (12 k-points, 7 steps) to 50 s (60 k-points, 2 steps) on 16 vCPUs, summing to 1.8 min.", "r²SCAN+rVV10 single point with band energies, 3 runs (52 atoms, 12 k-points): from 21 s (bands at 15 k-points) to 47 s (bands at 46 k-points) on 16 vCPUs (Intel Xeon), summing to 1.7 min.", "Together these used 3.0 vCPU-hours."]}}